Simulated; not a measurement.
{"formula": "Ba5Co5O13Cl", "space_group": "C2/m", "property": "orbital make-up of the electronic states", "method": {"name": "r²SCAN+U (U = 2.3 eV on Co), with Löwdin's projections of the states", "program": "our DFT code", "known_error": "In our tests on eleven compounds of Cr to Ni, VASP's U, which acts on other orbitals than our DFT code's, gave the d states 1 to 9 points more of the valence edge, in one made the lowest empty state another band's, and moved the d states' centre up by up to 0.4 eV and the anion's p down by up to 0.6 in the five where those were compared, while another choice of orbitals often changes a share by 10 to 60% of itself."}, "notes": ["Our DFT code projects the states on free atoms' orbitals, made orthogonal by Löwdin's method, and our own script averages over energy, so counts and shares are approximate.", "A shell's centre is the mean energy of the middle 80% of its filled states, over all its element's atoms, and its marks are the means around their 10% and 90% points. Its count includes its share of the bonds, so a formally empty shell has one too.", "What a shell has below the lowest energy that is counted, as in the 2s bands of N, O and F, is left out, so its count can be short.", "Energies are from the valence-band top, and states are counted down to −12 eV, or −17 for Ba 5p. A shell may have gaps between its marks, so its centre is a mean and needn't be a level. Weight in a distant band can pull a mark far out, and the centre too.", "The U lowers the filled states of the shell that it acts on and raises the empty ones, so these figures depend on its size.", "The shares of the highest filled and the lowest empty state are means over any states that are degenerate with them. Those within 0.3 eV can differ, since a flatter band nearby can outweigh that state.", "The rest of the states lies in shells that aren't named, such as most elements' outer s, or in no orbital, as between the atoms. Most metals' empty p shells aren't projected on, so their neighbours' counts and shares take in part of that weight.", "The empty d shell of Ba is projected on for the shares, and not for the counts.", "The d shell of Ba is wide enough to take in part of the neighbours' states, so its weight in the filled states can be too high.", "These states are calculated without spin–orbit coupling, which would split Ba 5p.", "The remaining notes are on the crystal's structure and ground state.", "In our tests on oxides, the gap in r²SCAN with a U missed measured ones by 0.5 eV on average, and was about as often too wide as too narrow.", "r²SCAN+U can choose the wrong magnetic order, or give one to a crystal that really has none.", "With a U, an order of the d orbitals can distort a crystal far more than it really does."], "caution": "The crystal's structure or ground state is in some doubt; see the notes after the results.", "structure": {"cell": {"a": 9.899, "b": 5.669, "c": 24.381, "beta": 90.15}, "sites": [["Ba", "4i", 0.0012, 0, 0.2431], ["Ba", "4i", 0.3323, 0, 0.4605], ["Ba", "4i", 0.3326, 0, 0.0392], ["Ba", "4i", 0.3335, 0, 0.6282], ["Ba", "4i", 0.3334, 0, 0.8731], ["Co", "2a", 0, 0, 0], ["Co", "2c", 0, 0, 0.5], ["Co", "4i", 0.0015, 0, 0.8975], ["Co", "4i", 0.0015, 0, 0.6022], ["Co", "4i", 0.3329, 0, 0.1755], ["Co", "4i", 0.334, 0, 0.3244], ["Cl", "4i", 0.3341, 0, 0.7496], ["O", "4i", 0.1474, 0, 0.5504], ["O", "4i", 0.1476, 0, 0.95], ["O", "4i", 0.1626, 0, 0.1486], ["O", "4i", 0.1696, 0, 0.3555], ["O", "4i", 0.3263, 0, 0.2525], ["O", "8j", 0.071, 0.2189, 0.0491], ["O", "8j", 0.0705, 0.2186, 0.4509], ["O", "8j", 0.0737, 0.2407, 0.8489], ["O", "8j", 0.0773, 0.2438, 0.6496]], "relaxed_in": "r²SCAN+U (U = 2.3 eV on Co)", "starting_structure": "a measured one from the Crystallography Open Database"}, "values": {"filled_shells": {"Ba 5p": {"electrons_per_atom": 5.9, "centre_eV": -11.48, "lower_mark_eV": -12.1, "upper_mark_eV": -10.0}, "Co 3d": {"electrons_per_atom": 7.0, "centre_eV": -3.99, "lower_mark_eV": -7.2, "upper_mark_eV": -1.1}, "Cl 3p": {"electrons_per_atom": 5.8, "centre_eV": -3.1, "lower_mark_eV": -4.1, "upper_mark_eV": -2.4}, "O 2p": {"electrons_per_atom": 5.1, "centre_eV": -3.08, "lower_mark_eV": -5.8, "upper_mark_eV": -1.0}}, "shares_within_0.3_eV_of_the_valence_band_top_percent": {"O 2p": 52, "Co 3d": 42, "Ba 5d": 3, "the rest": 2}, "shares_within_0.3_eV_of_the_conduction_band_bottom_percent": {"Co 3d": 64, "O 2p": 32, "Ba 5d": 2, "the rest": 2}, "shares_of_the_highest_filled_state_percent": {"O 2p": 59, "Co 3d": 37, "Ba 5d": 2, "the rest": 2}, "shares_of_the_lowest_empty_state_percent": {"Co 3d": 70, "O 2p": 25, "Ba 5d": 2, "the rest": 3}, "other_spins_edge_below_the_valence_band_top_eV": 0.18, "other_spins_edge_above_the_conduction_band_bottom_eV": 0.29, "top_and_bottom_have_opposite_spins": true}, "ground_state": {"method": "r²SCAN+U", "program": "our DFT code", "energy_above_hull_meV_per_atom": 4, "magnetic_order": "ferrimagnetic", "kind_of_order_is_decided_in_this_method": false}, "notes_on_the_results": {"notes": ["The highest energy at which Ba 5p holds most of the states is −10.67 eV, and the next band begins 2.60 eV above that.", "The remaining notes are on the crystal's structure and ground state.", "The crystal's relaxation began in space group P6_3/mmc with 48 atoms in the primitive cell, and didn't keep that symmetry.", "One structure of this formula that might lie lower, Ba₅Co₅O₁₃Cl (from the Materials Project, space group P6_3/mmc, with 48 atoms in its primitive cell), went uncalculated, so the energy above the hull may be too low.", "The magnetic order is undecided, since a search that included doubled cells couldn't be completed, and an order in one may lie lower. Within the cell too, the lowest states are too close to rank with confidence.", "Against the structure on which the magnetic orders were first compared, the lowest one's relaxation shifts atoms by up to 0.17 Å.", "The electrons with a U may settle in several states, and this is the lowest that a search found in this cell."]}, "run_times": {"this_property": ["Our DFT code, r²SCAN+U single point with density of states, 2 runs (48 atoms, 108 k-points, 363-point k-mesh for the density of states, spin-polarised): 14 to 17 min each on 16 vCPUs (AMD EPYC).", "Of these, the runs added for the analysis of the shells (methods run: r²SCAN+U) used 4.5 vCPU-hours.", "Of these, the runs added for the analysis of the band edges (methods run: r²SCAN+U) used 3.8 vCPU-hours.", "A calculation may also rest on runs that weren't added for it."]}}